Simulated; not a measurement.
{"formula": "Ba2MgWO6", "space_group": "Fm-3m", "property": "Seebeck coefficient against doping and temperature", "of": {"carriers": "holes"}, "method": {"name": "Boltzmann equation at a constant relaxation time, on HSE06's bands with spin–orbit coupling, as our own script fitted them to its levels and r²SCAN's", "program": "The DFT code and BoltzTraP2 26.3.1"}, "notes": ["BoltzTraP2 interpolated the bands from 59 k-points that symmetry leaves distinct, and misses further points near the edges by about 1 meV.", "Each mass is that of one parabolic band with as many holes and the same conductivity or Seebeck coefficient.", "While one sign of carrier conducts, the coefficient depends on how the relaxation time changes with energy, and not on its length. The second set of values has scattering in proportion to the density of states, which in doped crystals missed measurements by more, nearly always falling short, and sometimes had the wrong sign.", "Doping only moves the Fermi level in the static crystal's bands, which is crude at 10²¹ per cm³. Phonon drag and polarons are left out, and whether the crystal can be so doped or so heated isn't calculated.", "The remaining notes are on the crystal's structure and ground state.", "In a wide-gap oxide of Ti, V, Nb, Ta, Mo or W, the gap in r²SCAN is typically 0 to 15% below the measured edge of absorption, by our tests."], "caution": "Some of these results are doubtful; see the notes after them.", "structure": {"cell": {"a": 8.113}, "sites": [["Ba", "8c", 0.25, 0.25, 0.25], ["Mg", "4a", 0, 0, 0], ["W", "4b", 0.5, 0.5, 0.5], ["O", "24e", 0.262, 0, 0]], "relaxed_in": "r²SCAN", "starting_structure": "a measured one from the Crystallography Open Database"}, "values": {"net_doping_per_cm3": [1e+18, 1e+19, 1e+20, 1e+21], "seebeck_coefficient_microvolt_per_K": {"300 K": [753, 555, 358, 171], "600 K": [825, 627, 428, 232], "900 K": [858, 660, 462, 264]}, "seebeck_coefficient_with_scattering_by_density_of_states_microvolt_per_K": {"300 K": [694, 497, 304, 142], "600 K": [796, 597, 400, 210], "900 K": [834, 636, 437, 241]}, "conductivity_over_relaxation_time_1e18_per_ohm_m_s": {"300 K": [0.013, 0.13, 1.3, 13], "600 K": [0.012, 0.12, 1.2, 12], "900 K": [0.011, 0.11, 1.1, 11]}, "fermi_level_below_the_valence_band_top_eV": {"300 K": [-0.16, -0.1, -0.04, 0.04], "600 K": [-0.37, -0.25, -0.13, 0.0], "900 K": [-0.6, -0.42, -0.25, -0.06]}, "conductivity_mass_in_electron_masses": {"300 K": [2.2, 2.2, 2.2, 2.2], "600 K": [2.3, 2.3, 2.3, 2.3], "900 K": [2.5, 2.5, 2.5, 2.6]}, "seebeck_mass_in_electron_masses": {"300 K": [7.5, 7.5, 7.5, 7.4], "600 K": [6.5, 6.5, 6.5, 6.3], "900 K": [5.6, 5.6, 5.6, 5.5]}, "highest_power_factor_over_relaxation_time_1e10_W_per_m_K2_s": {"300 K": 37, "600 K": 65, "900 K": 77}, "doping_at_that_power_factor_per_cm3": {"300 K": 1e+21, "600 K": 1e+21, "900 K": 1e+21}, "seebeck_coefficient_at_that_power_factor_microvolt_per_K": {"300 K": 171, "600 K": 232, "900 K": 264}, "gap_of_these_bands_eV": 4.32}, "ground_state": {"method": "r²SCAN", "program": "dft", "energy_above_hull_meV_per_atom": 0, "magnetic_order": "none"}, "notes_on_the_results": {"notes": ["The bands are r²SCAN's, corrected by a fit to HSE06's own levels at 52 k-points. Near the edges the fit misses a point that is left out of it by about 2 meV, on average.", "The bands have a gap of 4.32 eV, against a gap of 3.30 eV in r²SCAN with spin–orbit coupling.", "Within 0.3 eV of their top, the valence bands have maxima at Γ (one valley, shared by 3 bands) and at Γ (one valley, shared by 2 bands, 0.24 eV lower).", "The highest power factor is sought among the dopings of 10¹⁷ to 10²¹ per cm³ that give the coefficient the carriers' own sign, and leave the Fermi level within 0.5 eV of the gap. At 300, 600 and 900 K it is still rising at one of those limits."], "on_the_method": {"known_error": "In our only tests with gaps over 1 eV in r²SCAN, on three oxides and TiCoSb, whose gaps reach 2.2 eV, it fell short of all 14 measured coefficients, typically by a third."}}, "run_times": {"this_property": ["r²SCAN+SOC single point with band energies, 2 runs (10 atoms, 4×4×4 k-mesh): 14 s (bands at 4 k-points) and 22 s (bands at 20 k-points) on 4 vCPUs (AMD EPYC).", "r²SCAN+SOC single point with band energies (10 atoms, 4×4×4 k-mesh, bands at 67 k-points): 14 s on 16 vCPUs (AMD EPYC).", "Gaussian-process model of a hybrid's correction to the bands, 3 runs: 1 to 2 s each on 4 vCPUs (AMD EPYC), summing to 5 s.", "HSE06+SOC single point with band energies, 2 runs (10 atoms, 3×3×3 k-mesh, light settings): 57 s (bands at 20 k-points) and 88 s (bands at 28 k-points) on 16 vCPUs (AMD EPYC).", "BoltzTraP2, band interpolation and Boltzmann transport (10 atoms, 10 bands, 59 irreducible k-points): 6 s on 4 vCPUs (AMD EPYC).", "BoltzTraP2, band interpolation and search for valleys (10 atoms, 10 bands, 59 irreducible k-points): 3 s on 4 vCPUs (AMD EPYC).", "Together these used 46 vCPU-minutes."]}}